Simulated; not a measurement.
{"formula": "Rb2CuTaSe4", "space_group": "Fddd", "property": "point defect", "of": {"defect": "N on Se's site"}, "method": {"name": "DD-RSH-CAM supercell at one k-point, with the atoms held where r²SCAN+rVV10 left them after a search in PBEsol, and corrected for its size", "program": "VASP 6.6.1, with our DFT code for the band gap and the permittivities, and pydefect 0.10.1 for the correction", "known_error": "Four deep acceptors' levels were 0.4 to 1.2 eV deeper than measured."}, "notes": ["Charges from +1 to −1 were calculated, in a supercell of 48 atoms whose images lie 11.0 Å apart. There, at one mean-value k-point, away from Γ, VASP relaxed ten defect structures with PBEsol, and then, with r²SCAN+rVV10, the best at each charge that the defect held. A relaxation stops, often at its first step in the second functional, once it is predicted to gain under 4 meV more in the first or 8 meV in the second, and that gain is counted. One that runs out of steps may have up to 50 meV left. The size correction (after Kumagai and Oba) uses a static permittivity of 6.3 to 7.5 by axis.", "Only the nearest neighbours are listed, so longer bonds may be left out.", "The remaining notes are on the crystal's structure and ground state.", "r²SCAN+rVV10 puts Cu's and Ag's filled d levels too high, so such a compound's gap is typically 0.6 to 1.1 eV too narrow, and can close."], "caution": "Some of these results are doubtful; see the notes after them.", "values": {"host_band_gap_eV": 3.83, "stable_charges": [0, -1], "further_charges_may_be_stable": true, "transition_levels": [{"charges": "0/-1", "above_valence_band_eV": 2.06, "below_conduction_band_eV": 1.78}]}, "structure": {"origin_choice": 2, "cell": {"a": 5.737, "b": 13.816, "c": 24.436}, "sites": [["Rb", "16g", 0.125, 0.125, 0.4457], ["Cu", "8a", 0.125, 0.125, 0.125], ["Ta", "8b", 0.125, 0.125, 0.625], ["Se", "32h", 0.1198, 0.2747, 0.9314]], "relaxed_in": "r²SCAN+rVV10", "starting_structure": "a measured one from the Crystallography Open Database"}, "ground_state": {"method": "r²SCAN+rVV10", "program": "our DFT code", "energy_above_hull_meV_per_atom": 0, "magnetic_order": "none"}, "notes_on_the_results": {"notes": ["VASP then ran DD-RSH-CAM on three of the defect's structures and on the perfect cell, with the atoms held. Those are the states that were stable in r²SCAN or might become so, and the hybrid hasn't tested any other charge. The valence-band top is the perfect cell's highest level, moved by r²SCAN's step from its k-point to the true top, and the gap of 3.8 eV is DD-RSH-CAM's by our DFT code. These values leave out spin–orbit coupling, which narrows the ground state's gap by 0.04 eV. DD-RSH-CAM's share of exact exchange falls from 100% at short range to 22% at long range, which is the inverse of the crystal's electronic permittivity, and is half way between at 0.4 Å. Where a band edge is made of d levels whose shell isn't full, DD-RSH-CAM's gap can be far too wide: by 1 to 3 eV in the monoxides from MnO to NiO (Liu et al., 2020, J. Phys.: Condens. Matter 32, 015502). In our tests it is 0.7 eV too wide in TiO₂, whose shell is empty, and in LiCoO₂, whose cobalt has no moment, it is 6.5 eV where HSE06 gives 4.2. In our tests DD-RSH-CAM gives Cu₂O its measured gap, but makes those of CuCl, CuBr and CuI 0.5 to 0.8 eV too wide.", "As the Fermi level rises through the gap, the defect's charge goes from 0 to −1. (0/−1) lies 2.06 eV above the valence-band top and 1.78 eV below the conduction-band bottom. No positive state was found to be stable in the gap (but no starting structure put a second hole into the first one's distortion).", "Counting from the valence-band top, the study from r²SCAN+rVV10's energies, in HSE06's gap of 2.9 eV, has (0/−1) at 1.24 eV. That puts (0/−1) 1.67 eV below HSE06's conduction-band bottom. That study's energy at a charge of 0 isn't plain r²SCAN's, whose self-interaction tends to spread a carrier. The trapped hole's energy is taken from its orbital, as calculated in the same structure without that carrier.", "At a charge of −1, it has 1 Ta at 1.82 Å and 1 Cu at 2.01 Å, where Se had 1 Ta at 2.41 Å and 1 Cu at 2.44 Å, and lies 0.6 Å off the site. At a charge of 0, with one unpaired electron and 87% of the atoms' spin on one Cu, it has 1 Ta at 1.82 Å and 1 Cu at 1.93 Å, where Se had 1 Ta at 2.41 Å and 1 Cu at 2.44 Å, and lies 0.7 Å off the site.", "At a charge of −1, DD-RSH-CAM leaves a force of 1.6 eV/Å, net of any in the perfect cell, on an atom, so that state might gain up to some tenths of an eV by relaxing. With self-interaction taken out, the study in r²SCAN traps a hole 1.24 eV from the valence-band top, at a charge of 0. Methods can differ by half an eV or more on such a carrier, even on one structure.", "At a charge of +1 at least one starting structure didn't settle, or rearranged the whole cell, and is left out."]}, "run_times": {"this_property": ["Our DFT code, r²SCAN DFPT permittivity and Born charges with their ground state (16 atoms, 40 k-points, further k-points of its own for the field's response): 22 s on 16 vCPUs (AMD EPYC).", "Our DFT code, RPA@r²SCAN dielectric matrix at one q-point with its ground state (16 atoms, 3 k-points, 2,020 empty bands, 150 eV screening cutoff): 2.9 min on 16 vCPUs (Intel Xeon).", "Our DFT code, DD-RSH-CAM single point (16 atoms, 24 k-points): 7.7 min on 16 vCPUs (Intel Xeon).", "Our DFT code, DD-RSH-CAM's screened stand-in single point with band energies (16 atoms, 24 k-points, bands at 4 k-points): 7.6 min on 16 vCPUs (Intel Xeon).", "Our DFT code, r²SCAN single point, 2 runs (16 atoms): 17 s (20 k-points) and 29 s (80 k-points) on 4 vCPUs (AMD EPYC).", "Our DFT code, r²SCAN single point with band energies, 2 runs (16 atoms, 20 k-points): 12 s (bands at 27 k-points) and 17 s (bands at 64 k-points) on 16 vCPUs (AMD EPYC).", "Our DFT code, HSE06 single point with band energies (16 atoms, 24 k-points, bands at 4 k-points): 3.4 min on 16 vCPUs (Intel Xeon).", "Our DFT code, r²SCAN single point with band energies (16 atoms, 75 k-points, bands at 4 k-points): 32 s on 4 vCPUs (Intel Xeon).", "Our DFT code, r²SCAN DFPT Γ-point phonons, permittivity and Born charges with their ground state (16 atoms, 40 k-points, further k-points of its own for the field's response): 76 s on 16 vCPUs (Intel Xeon).", "pydefect, finite-size charge corrections, 15 runs: 1 to 3 s each on 4 vCPUs, summing to 36 s.", "Its runs, timed or not, include those on the perfect crystal, and the semilocal search for the defect's structures."]}}